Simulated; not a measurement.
{"material": "amorphous Tm₀.₉Nb₀.₁O₁.₆ on Ge", "family": "amorphous insulators on silicon, germanium and other cubic channels", "design": {"channel": "Ge", "host": "Tm", "guest": "Nb", "share": 0.1, "nitrogen": 0}, "what": "one periodic stack of amorphous Tm₀.₉Nb₀.₁O₁.₆ and Ge(001), with two interfaces", "formula": "Nb5Tm41Ge88O90", "method": "A stack is periodic, with two abrupt interfaces on Ge(001), and has no native oxide, interlayer, hydrogen or fixed charge. The insulator has just enough extra anions to take the electrons of the faces' cut bonds. The insulator was melted and quenched between the faces by the learned potential PET-MAD, with every mass set to 25 u, under restraints that keep the channel whole, its back bonds free of anions, the anions apart and the film unpolarised. Then r²SCAN relaxed it for up to about eight steps at one k-point, with the channel's inner planes held, and lined up the two sides by the potentials at their atoms. The insulator's edges are medians over 6 cells of the glass alone, which PET-MAD quenched and r²SCAN relaxed. They are from PBE0 with 1/ε∞ of exact exchange, in one snapshot of PET-MAD's zero-point and 300 K vibrations. The channel's edges are HSE06's at r²SCAN's lattice, with the valence edge raised as spin–orbit coupling raises r²SCAN's. The code is our DFT code, but for the channel's lattice and spin–orbit shift and the glass's ε∞, which are VASP's.", "check_against_measurements": {"summary": "This method failed its check, against internal photoemission from one group on 12 channels and photoemission from seven groups on silicon. Between channels, a change in the insulator's conduction edge over the channel's valence edge was 0.68 eV off (root mean square), where 0.5 was allowed and predicting no change gives 0.70. A change of insulator was 0.69 eV off for electrons, against 0.64, and 0.87 for holes, against 0.92. Without silica, both were about twice as far off as predicting no change. Against internal photoemission, the conduction edges of insulators other than silica lay 0.5 eV too low on silicon, on average, and 0.5 eV too high on germanium. Barriers for holes were 0.7 eV too high on average, and Al₂O₃'s and HfO₂'s on silicon 0.9 to 2.3 eV too high. Nine of the alloy channels weren't compared, SiGe among them. The channel's gap, which the barrier for electrons subtracts, is unchecked, as are the density, the permittivity and the bonds.", "properties": {}}, "known_limit": "Where our DFT code holds a lanthanide's 4f shell in the core, it uses pslibrary's PAW files with an added f projector. That projector was set by agreement with VASP, so a repeat in VASP isn't wholly independent.", "caveats": ["The potential feels no long-range field, and it sets where the ions near the interface end up, and so the interface's dipole. Melting eight pairs again in r²SCAN moved their mean barriers by up to 0.7 eV, and the standard errors leave that out.", "A stack has a gap if r²SCAN gives it over 0.3 eV at its one k-point. The others are averaged in, and the mean is unsound if they are the majority.", "The learned potential treated Tm as Lu. DFT has Tm with its 4f shell in the core, so the edges leave out any 4f levels.", "By our own rule, a cell is partly crystallised if its cations' strongest Bragg peak is over half a perfect crystal's. Glassy ones have 0.15 to 0.4 of it, and some lie between.", "The hybrid's gaps of these glasses can miss those of real films by about 2 eV either way. Silica's is 9.9 eV against a measured 8.9 (Afanas'ev and Stesmans, 2000)."], "this_stack": {"electron_barrier_ev": 2.633, "hole_barrier_ev": 2.379, "r2scan_gap_at_one_k_point_ev": 0.641}, "mean_of_all_stacks": {"electron_barrier_ev": 2.517, "hole_barrier_ev": 2.496, "percent_with_a_gap": 90.0}, "partly_crystallised": false, "strongest_bragg_peak_of_the_cations": 0.202, "mean_atom_of_the_channel_faces": {"bonds_to_insulator_anions": 2.062, "bonds_to_insulator_cations": 0.0, "bonds_along_the_face": 0.0, "share_with_under_four_bonds": 0.062}, "largest_force_left_ev_angstrom": 0.484, "quench_ps": 13.8, "structure_from_learned_potential": {"lattice_angstrom": [[11.361, 0.0, 0.0], [0.0, 11.361, 0.0], [0.0, 0.0, 30.486]], "sites_fractional": [["Ge", 0.9658, 0.9866, 0.4678], ["Ge", 0.2549, 0.2645, 0.4685], ["Ge", 0.9662, 0.505, 0.4657], ["Ge", 0.2641, 0.7772, 0.4753], ["Ge", 0.4696, 0.9996, 0.4778], ["Ge", 0.7549, 0.2922, 0.4696], ["Ge", 0.4666, 0.4834, 0.4712], ["Ge", 0.754, 0.7584, 0.4547], ["Ge", 0.1137, 0.3812, 0.4245], ["Ge", 0.3708, 0.1279, 0.4227], ["Ge", 0.1199, 0.8788, 0.4247], ["Ge", 0.3679, 0.6345, 0.4245], ["Ge", 0.6131, 0.3844, 0.4199], ["Ge", 0.8625, 0.1355, 0.4238], ["Ge", 0.6055, 0.887, 0.4244], ["Ge", 0.8704, 0.6269, 0.4102], ["Ge", 0.998, 0.2507, 0.3755], ["Ge", 0.2479, 0.9999, 0.3757], ["Ge", 0.0064, 0.7539, 0.3724], ["Ge", 0.2457, 0.5027, 0.3763], ["Ge", 0.4979, 0.2483, 0.3743], ["Ge", 0.7421, 0.0029, 0.376], ["Ge", 0.4977, 0.7504, 0.3752], ["Ge", 0.7428, 0.4971, 0.3706], ["Ge", 0.125, 0.125, 0.3261], ["Ge", 0.375, 0.375, 0.3261], ["Ge", 0.125, 0.625, 0.3261], ["Ge", 0.375, 0.875, 0.3261], ["Ge", 0.625, 0.125, 0.3261], ["Ge", 0.875, 0.375, 0.3261], ["Ge", 0.625, 0.625, 0.3261], ["Ge", 0.875, 0.875, 0.3261], ["Ge", 0.0, 0.0, 0.2795], ["Ge", 0.25, 0.25, 0.2795], ["Ge", 0.0, 0.5, 0.2795], ["Ge", 0.25, 0.75, 0.2795], ["Ge", 0.5, 0.0, 0.2795], ["Ge", 0.75, 0.25, 0.2795], ["Ge", 0.5, 0.5, 0.2795], ["Ge", 0.75, 0.75, 0.2795], ["Ge", 0.125, 0.375, 0.2329], ["Ge", 0.375, 0.125, 0.2329], ["Ge", 0.125, 0.875, 0.2329], ["Ge", 0.375, 0.625, 0.2329], ["Ge", 0.625, 0.375, 0.2329], ["Ge", 0.875, 0.125, 0.2329], ["Ge", 0.625, 0.875, 0.2329], ["Ge", 0.875, 0.625, 0.2329], ["Ge", 0.0, 0.25, 0.1863], ["Ge", 0.25, 0.0, 0.1863], ["Ge", 0.0, 0.75, 0.1863], ["Ge", 0.25, 0.5, 0.1863], ["Ge", 0.5, 0.25, 0.1863], ["Ge", 0.75, 0.0, 0.1863], ["Ge", 0.5, 0.75, 0.1863], ["Ge", 0.75, 0.5, 0.1863], ["Ge", 0.125, 0.125, 0.1397], ["Ge", 0.375, 0.375, 0.1397], ["Ge", 0.125, 0.625, 0.1397], ["Ge", 0.375, 0.875, 0.1397], ["Ge", 0.625, 0.125, 0.1397], ["Ge", 0.875, 0.375, 0.1397], ["Ge", 0.625, 0.625, 0.1397], ["Ge", 0.875, 0.875, 0.1397], ["Ge", 0.003, 0.9988, 0.0933], ["Ge", 0.2575, 0.2475, 0.0894], ["Ge", 0.0094, 0.4948, 0.0924], ["Ge", 0.2537, 0.7456, 0.0948], ["Ge", 0.5114, 0.9963, 0.0913], ["Ge", 0.7442, 0.257, 0.0935], ["Ge", 0.5142, 0.4898, 0.0931], ["Ge", 0.7585, 0.7446, 0.0904], ["Ge", 0.1406, 0.3809, 0.042], ["Ge", 0.3923, 0.1229, 0.0431], ["Ge", 0.1218, 0.8616, 0.049], ["Ge", 0.3919, 0.6249, 0.0528], ["Ge", 0.6188, 0.3601, 0.0387], ["Ge", 0.8784, 0.1345, 0.0525], ["Ge", 0.6451, 0.8804, 0.0431], ["Ge", 0.8983, 0.6253, 0.0443], ["Ge", 0.9866, 0.2688, 0.0033], ["Ge", 0.2723, 0.9665, 0.0078], ["Ge", 0.0426, 0.7307, 0.9914], ["Ge", 0.2694, 0.5226, 0.999], ["Ge", 0.468, 0.219, 0.9735], ["Ge", 0.7846, 0.0072, 0.9993], ["Ge", 0.4956, 0.7637, 0.004], ["Ge", 0.7799, 0.4827, 0.0006], ["Tm", 0.6377, 0.5326, 0.657], ["Tm", 0.9071, 0.6322, 0.6354], ["Nb", 0.1027, 0.8225, 0.8466], ["O", 0.9979, 0.0336, 0.5204], ["Tm", 0.8872, 0.7554, 0.5399], ["O", 0.5286, 0.3707, 0.7794], ["O", 0.8258, 0.4781, 0.6629], ["O", 0.8142, 0.8753, 0.5847], ["O", 0.8304, 0.4318, 0.7923], ["O", 0.7221, 0.0908, 0.9586], ["O", 0.1746, 0.6881, 0.8728], ["O", 0.8357, 0.6577, 0.7533], ["O", 0.9332, 0.2235, 0.6041], ["Tm", 0.0256, 0.0095, 0.9296], ["Tm", 0.8634, 0.0197, 0.6255], ["Nb", 0.2954, 0.3368, 0.9031], ["Tm", 0.3436, 0.2209, 0.6586], ["O", 0.3425, 0.0544, 0.624], ["O", 0.7347, 0.6734, 0.5021], ["O", 0.1826, 0.6459, 0.9784], ["Tm", 0.0566, 0.2075, 0.663], ["O", 0.3668, 0.8492, 0.9862], ["Tm", 0.8965, 0.4732, 0.729], ["O", 0.6442, 0.498, 0.8479], ["Tm", 0.5843, 0.9992, 0.794], ["O", 0.5419, 0.8141, 0.8104], ["O", 0.7591, 0.9108, 0.7779], ["O", 0.0267, 0.6204, 0.6909], ["Tm", 0.7018, 0.4909, 0.541], ["O", 0.2848, 0.1946, 0.8712], ["O", 0.1852, 0.2731, 0.6151], ["O", 0.3957, 0.226, 0.736], ["O", 0.5231, 0.7956, 0.5501], ["O", 0.8473, 0.4169, 0.4911], ["Tm", 0.3868, 0.8147, 0.7718], ["Tm", 0.7951, 0.2904, 0.6461], ["Tm", 0.6976, 0.3233, 0.8154], ["O", 0.3502, 0.9017, 0.4981], ["O", 0.8664, 0.8618, 0.479], ["O", 0.6305, 0.1245, 0.742], ["O", 0.4592, 0.6263, 0.8787], ["O", 0.673, 0.3863, 0.6014], ["Tm", 0.4519, 0.5088, 0.8233], ["O", 0.7601, 0.283, 0.8802], ["O", 0.0292, 0.9084, 0.7242], ["O", 0.0181, 0.1995, 0.9533], ["O", 0.5686, 0.3207, 0.9514], ["O", 0.5499, 0.6472, 0.7097], ["Tm", 0.3291, 0.6994, 0.9212], ["O", 0.5137, 0.5272, 0.5247], ["O", 0.7539, 0.7343, 0.8717], ["O", 0.0611, 0.0311, 0.6179], ["O", 0.998, 0.9839, 0.8098], ["Tm", 0.0286, 0.7266, 0.7486], ["Tm", 0.2106, 0.9453, 0.6486], ["O", 0.6695, 0.9707, 0.8655], ["O", 0.0276, 0.7163, 0.5831], ["O", 0.3726, 0.0157, 0.7937], ["O", 0.3631, 0.3709, 0.4907], ["O", 0.7423, 0.5571, 0.9504], ["O", 0.1362, 0.1729, 0.7823], ["O", 0.5593, 0.1698, 0.8325], ["O", 0.4388, 0.3865, 0.8797], ["O", 0.3199, 0.272, 0.9597], ["Tm", 0.697, 0.774, 0.7239], ["O", 0.8591, 0.1718, 0.7891], ["O", 0.3199, 0.8123, 0.6099], ["O", 0.1851, 0.8229, 0.7917], ["O", 0.5085, 0.0667, 0.5284], ["O", 0.7404, 0.7035, 0.6607], ["Tm", 0.3882, 0.2139, 0.8059], ["Tm", 0.4291, 0.9422, 0.577], ["Tm", 0.4006, 0.5279, 0.7214], ["O", 0.3936, 0.8575, 0.8921], ["O", 0.261, 0.5365, 0.591], ["Tm", 0.4319, 0.7708, 0.6688], ["O", 0.5354, 0.8881, 0.7247], ["Tm", 0.6438, 0.1404, 0.8988], ["O", 0.2073, 0.0107, 0.9576], ["O", 0.2747, 0.401, 0.8162], ["O", 0.5105, 0.4121, 0.6853], ["O", 0.9319, 0.5401, 0.8773], ["Tm", 0.191, 0.0014, 0.752], ["O", 0.2401, 0.6898, 0.5229], ["O", 0.1521, 0.414, 0.9042], ["O", 0.9965, 0.6117, 0.507], ["O", 0.0291, 0.3543, 0.7053], ["O", 0.5235, 0.6407, 0.619], ["O", 0.5336, 0.1929, 0.6668], ["O", 0.5241, 0.7001, 0.9523], ["Tm", 0.4026, 0.6631, 0.567], ["O", 0.4752, 0.1035, 0.9337], ["O", 0.0229, 0.3192, 0.8394], ["Tm", 0.8777, 0.6782, 0.9181], ["Tm", 0.8337, 0.8974, 0.8418], ["O", 0.3033, 0.6331, 0.6804], ["Tm", 0.1028, 0.508, 0.8434], ["O", 0.8906, 0.1412, 0.6845], ["Nb", 0.9957, 0.1576, 0.8202], ["O", 0.1236, 0.4342, 0.5288], ["Tm", 0.2834, 0.3553, 0.5629], ["O", 0.8909, 0.3803, 0.9768], ["Nb", 0.5618, 0.2777, 0.7207], ["Tm", 0.5673, 0.4999, 0.9181], ["O", 0.3526, 0.5076, 0.9495], ["Tm", 0.9309, 0.319, 0.9026], ["O", 0.295, 0.8773, 0.7092], ["Tm", 0.1676, 0.5166, 0.6608], ["O", 0.706, 0.1238, 0.6189], ["O", 0.9463, 0.1201, 0.879], ["O", 0.2169, 0.2071, 0.5206], ["O", 0.967, 0.8464, 0.8933], ["O", 0.2624, 0.4008, 0.7027], ["Tm", 0.1595, 0.3583, 0.7577], ["O", 0.1578, 0.9581, 0.8755], ["O", 0.3744, 0.628, 0.7797], ["Tm", 0.3247, 0.0233, 0.9011], ["O", 0.5469, 0.899, 0.6309], ["O", 0.0682, 0.5247, 0.775], ["Tm", 0.6598, 0.7742, 0.5983], ["Tm", 0.0707, 0.1555, 0.5645], ["Nb", 0.112, 0.5757, 0.5588], ["Tm", 0.5657, 0.7967, 0.8765], ["O", 0.1942, 0.1071, 0.6927], ["O", 0.7842, 0.6215, 0.5798], ["O", 0.6743, 0.2919, 0.519], ["Tm", 0.8751, 0.0182, 0.7374], ["O", 0.9681, 0.7434, 0.8188], ["O", 0.9054, 0.9312, 0.9767], ["O", 0.7737, 0.9356, 0.6857], ["O", 0.0366, 0.5038, 0.6076], ["Tm", 0.8064, 0.5931, 0.8218], ["Tm", 0.6066, 0.0225, 0.6785], ["O", 0.4257, 0.2889, 0.5961], ["O", 0.7205, 0.3351, 0.7159], ["Tm", 0.5868, 0.2215, 0.5767]]}, "structure_after_r2scan": {"lattice_angstrom": [[11.361, 0.0, 0.0], [0.0, 11.361, 0.0], [0.0, 0.0, 30.486]], "sites_fractional": [["Ge", 0.9645, 0.9809, 0.4646], ["Ge", 0.251, 0.2625, 0.4628], ["Ge", 0.9884, 0.4916, 0.4746], ["Ge", 0.26, 0.7784, 0.4716], ["Ge", 0.4691, 0.996, 0.4753], ["Ge", 0.7579, 0.2958, 0.4685], ["Ge", 0.4633, 0.4816, 0.469], ["Ge", 0.7546, 0.7505, 0.4498], ["Ge", 0.1131, 0.3799, 0.4206], ["Ge", 0.3729, 0.1254, 0.421], ["Ge", 0.117, 0.8774, 0.4218], ["Ge", 0.3668, 0.6341, 0.4234], ["Ge", 0.6161, 0.3862, 0.4189], ["Ge", 0.8642, 0.1361, 0.4234], ["Ge", 0.6061, 0.8819, 0.4229], ["Ge", 0.8837, 0.6144, 0.4139], ["Ge", 0.9966, 0.2493, 0.3735], ["Ge", 0.2478, 0.9989, 0.3741], ["Ge", 0.0023, 0.7497, 0.3715], ["Ge", 0.246, 0.5029, 0.3746], ["Ge", 0.4994, 0.249, 0.3734], ["Ge", 0.7419, 0.0026, 0.3755], ["Ge", 0.4962, 0.7494, 0.3736], ["Ge", 0.7474, 0.5006, 0.3704], ["Ge", 0.125, 0.125, 0.3261], ["Ge", 0.375, 0.375, 0.3261], ["Ge", 0.125, 0.625, 0.3261], ["Ge", 0.375, 0.875, 0.3261], ["Ge", 0.625, 0.125, 0.3261], ["Ge", 0.875, 0.375, 0.3261], ["Ge", 0.625, 0.625, 0.3261], ["Ge", 0.875, 0.875, 0.3261], ["Ge", 0.0, 0.0, 0.2795], ["Ge", 0.25, 0.25, 0.2795], ["Ge", 0.0, 0.5, 0.2795], ["Ge", 0.25, 0.75, 0.2795], ["Ge", 0.5, 0.0, 0.2795], ["Ge", 0.75, 0.25, 0.2795], ["Ge", 0.5, 0.5, 0.2795], ["Ge", 0.75, 0.75, 0.2795], ["Ge", 0.125, 0.375, 0.2329], ["Ge", 0.375, 0.125, 0.2329], ["Ge", 0.125, 0.875, 0.2329], ["Ge", 0.375, 0.625, 0.2329], ["Ge", 0.625, 0.375, 0.2329], ["Ge", 0.875, 0.125, 0.2329], ["Ge", 0.625, 0.875, 0.2329], ["Ge", 0.875, 0.625, 0.2329], ["Ge", 0.0, 0.25, 0.1863], ["Ge", 0.25, 0.0, 0.1863], ["Ge", 0.0, 0.75, 0.1863], ["Ge", 0.25, 0.5, 0.1863], ["Ge", 0.5, 0.25, 0.1863], ["Ge", 0.75, 0.0, 0.1863], ["Ge", 0.5, 0.75, 0.1863], ["Ge", 0.75, 0.5, 0.1863], ["Ge", 0.125, 0.125, 0.1397], ["Ge", 0.375, 0.375, 0.1397], ["Ge", 0.125, 0.625, 0.1397], ["Ge", 0.375, 0.875, 0.1397], ["Ge", 0.625, 0.125, 0.1397], ["Ge", 0.875, 0.375, 0.1397], ["Ge", 0.625, 0.625, 0.1397], ["Ge", 0.875, 0.875, 0.1397], ["Ge", 0.0047, 0.9972, 0.0931], ["Ge", 0.2573, 0.2449, 0.0897], ["Ge", 0.0118, 0.4901, 0.0923], ["Ge", 0.251, 0.7485, 0.0946], ["Ge", 0.5135, 0.9912, 0.0922], ["Ge", 0.7444, 0.2507, 0.0899], ["Ge", 0.508, 0.4899, 0.091], ["Ge", 0.7585, 0.7435, 0.0915], ["Ge", 0.1415, 0.3744, 0.0399], ["Ge", 0.3853, 0.108, 0.0449], ["Ge", 0.1224, 0.8634, 0.0466], ["Ge", 0.3858, 0.627, 0.0523], ["Ge", 0.631, 0.3774, 0.0328], ["Ge", 0.8819, 0.1283, 0.0495], ["Ge", 0.6462, 0.8763, 0.0428], ["Ge", 0.9029, 0.6281, 0.0467], ["Ge", 0.9883, 0.263, 0.9997], ["Ge", 0.2709, 0.9601, 0.0018], ["Ge", 0.04, 0.7285, 0.991], ["Ge", 0.267, 0.5229, 0.9992], ["Ge", 0.4577, 0.2002, 0.9772], ["Ge", 0.7775, 0.0072, 0.9979], ["Ge", 0.4962, 0.7588, 0.0042], ["Ge", 0.7909, 0.4936, 0.9995], ["Tm", 0.6234, 0.5295, 0.6573], ["Tm", 0.8898, 0.6368, 0.6347], ["Nb", 0.106, 0.8097, 0.8456], ["O", 0.9976, 0.0156, 0.5184], ["Tm", 0.8699, 0.7678, 0.5376], ["O", 0.5247, 0.368, 0.7807], ["O", 0.8159, 0.4793, 0.6619], ["O", 0.7904, 0.8836, 0.5821], ["O", 0.8236, 0.4315, 0.789], ["O", 0.6885, 0.0945, 0.9654], ["O", 0.1817, 0.6787, 0.8706], ["O", 0.8334, 0.6588, 0.7518], ["O", 0.9189, 0.2094, 0.5999], ["Tm", 0.0257, 0.0079, 0.9256], ["Tm", 0.8417, 0.0235, 0.6238], ["Nb", 0.2974, 0.3371, 0.9094], ["Tm", 0.3188, 0.2205, 0.6513], ["O", 0.289, 0.056, 0.6113], ["O", 0.7268, 0.6731, 0.4985], ["O", 0.1783, 0.6423, 0.977], ["Tm", 0.0402, 0.2039, 0.6605], ["O", 0.3668, 0.8397, 0.984], ["Tm", 0.9012, 0.473, 0.7271], ["O", 0.6421, 0.5019, 0.8478], ["Tm", 0.5814, 0.9993, 0.7962], ["O", 0.5411, 0.8082, 0.8097], ["O", 0.7539, 0.9118, 0.7775], ["O", 0.0146, 0.617, 0.6885], ["Tm", 0.6967, 0.4974, 0.5385], ["O", 0.2769, 0.2053, 0.8731], ["O", 0.1614, 0.2757, 0.6087], ["O", 0.362, 0.2407, 0.7439], ["O", 0.5063, 0.7958, 0.5498], ["O", 0.8515, 0.4153, 0.4918], ["Tm", 0.382, 0.8148, 0.7731], ["Tm", 0.7821, 0.2927, 0.6432], ["Tm", 0.6933, 0.3224, 0.8156], ["O", 0.3441, 0.9038, 0.4931], ["O", 0.8583, 0.8627, 0.474], ["O", 0.604, 0.1268, 0.7435], ["O", 0.4582, 0.6244, 0.8794], ["O", 0.6591, 0.3901, 0.5986], ["Tm", 0.4473, 0.5099, 0.8236], ["O", 0.7537, 0.2879, 0.8832], ["O", 0.0238, 0.9021, 0.7174], ["O", 0.0066, 0.2008, 0.9469], ["O", 0.5606, 0.3278, 0.9793], ["O", 0.5322, 0.6466, 0.709], ["Tm", 0.3291, 0.6989, 0.9227], ["O", 0.5069, 0.5267, 0.5224], ["O", 0.759, 0.7348, 0.8701], ["O", 0.0365, 0.0191, 0.6188], ["O", 0.9908, 0.9864, 0.7988], ["Tm", 0.0269, 0.7225, 0.7462], ["Tm", 0.1862, 0.9366, 0.6482], ["O", 0.6678, 0.964, 0.8649], ["O", 0.0159, 0.7306, 0.5821], ["O", 0.3776, 0.0178, 0.8104], ["O", 0.3543, 0.3723, 0.4866], ["O", 0.7496, 0.5532, 0.9472], ["O", 0.1144, 0.1711, 0.7798], ["O", 0.5675, 0.1712, 0.8345], ["O", 0.4421, 0.3821, 0.8824], ["O", 0.3162, 0.2704, 0.9662], ["Tm", 0.6857, 0.7727, 0.7246], ["O", 0.8419, 0.1743, 0.7885], ["O", 0.3042, 0.8074, 0.609], ["O", 0.181, 0.8207, 0.7891], ["O", 0.502, 0.0644, 0.5261], ["O", 0.7238, 0.7039, 0.6606], ["Tm", 0.392, 0.2247, 0.8117], ["Tm", 0.4057, 0.9429, 0.5744], ["Tm", 0.3827, 0.528, 0.7203], ["O", 0.3984, 0.8523, 0.893], ["O", 0.2425, 0.5354, 0.5858], ["Tm", 0.4135, 0.7708, 0.6689], ["O", 0.5245, 0.888, 0.7263], ["Tm", 0.6521, 0.1304, 0.8977], ["O", 0.2138, 0.0044, 0.9504], ["O", 0.2737, 0.4025, 0.8125], ["O", 0.4931, 0.4108, 0.6849], ["O", 0.9326, 0.5338, 0.8758], ["Tm", 0.1655, 0.9978, 0.751], ["O", 0.2318, 0.6951, 0.52], ["O", 0.1586, 0.4172, 0.9042], ["O", 0.9845, 0.6294, 0.5063], ["O", 0.0317, 0.3572, 0.7002], ["O", 0.51, 0.6399, 0.6188], ["O", 0.493, 0.1815, 0.6708], ["O", 0.5295, 0.6918, 0.953], ["Tm", 0.392, 0.6591, 0.5662], ["O", 0.4717, 0.1261, 0.9266], ["O", 0.0143, 0.3091, 0.8434], ["Tm", 0.8827, 0.6784, 0.9157], ["Tm", 0.8397, 0.9032, 0.8408], ["O", 0.2817, 0.6312, 0.6798], ["Tm", 0.1096, 0.4933, 0.8386], ["O", 0.8748, 0.1448, 0.6835], ["Nb", 0.9783, 0.1553, 0.8192], ["O", 0.0979, 0.4523, 0.519], ["Tm", 0.2623, 0.3568, 0.557], ["O", 0.8944, 0.3833, 0.9777], ["Nb", 0.5389, 0.2776, 0.7208], ["Tm", 0.5661, 0.5079, 0.9178], ["O", 0.3547, 0.5049, 0.9504], ["Tm", 0.9197, 0.3454, 0.9032], ["O", 0.2864, 0.8817, 0.7096], ["Tm", 0.1512, 0.5082, 0.6567], ["O", 0.6818, 0.133, 0.6199], ["O", 0.9188, 0.0813, 0.8727], ["O", 0.1963, 0.212, 0.5141], ["O", 0.9759, 0.8382, 0.8912], ["O", 0.2594, 0.3901, 0.6911], ["Tm", 0.1757, 0.3362, 0.7504], ["O", 0.1555, 0.957, 0.8687], ["O", 0.3677, 0.6285, 0.78], ["Tm", 0.3288, 0.0193, 0.8861], ["O", 0.5207, 0.9062, 0.6307], ["O", 0.0691, 0.5147, 0.7708], ["Tm", 0.641, 0.7791, 0.5992], ["Tm", 0.0699, 0.1368, 0.5648], ["Nb", 0.0958, 0.5972, 0.5573], ["Tm", 0.5699, 0.7917, 0.8754], ["O", 0.1794, 0.1072, 0.6907], ["O", 0.7714, 0.6318, 0.578], ["O", 0.6708, 0.2939, 0.5161], ["Tm", 0.8677, 0.0155, 0.7353], ["O", 0.9708, 0.7379, 0.817], ["O", 0.8869, 0.937, 0.9665], ["O", 0.7585, 0.9357, 0.6849], ["O", 0.0184, 0.5133, 0.6018], ["Tm", 0.8055, 0.593, 0.8198], ["Tm", 0.5889, 0.0229, 0.68], ["O", 0.4051, 0.2854, 0.59], ["O", 0.6955, 0.3259, 0.7088], ["Tm", 0.5742, 0.2268, 0.5726]]}, "definitions": "The barrier for holes is the channel's valence edge less the insulator's, and that for electrons is the insulator's conduction edge less the channel's. By our own rule, the glass's valence edge passes over one filled level for every 20 anions, which in oxides usually puts it 0.2 to 0.7 eV under the highest, and with nitrogen can put it further. Its conduction edge passes over up to as many empty levels that are spread over fewer than ten atoms.", "run_times": ["r²SCAN and HSE06 on the channel's crystal in our DFT code (8 atoms): 44 s on 16 vCPUs (Intel Xeon).", "melt, quench and vibrations of the glass with PET-MAD, 6 runs (99 atoms): 1,556 to 1,687 s each on 4 vCPUs (AMD EPYC).", "r²SCAN relaxation of the glass in our DFT code, 6 runs (99 atoms): 271 to 730 s each on 16 vCPUs (AMD EPYC, Intel Xeon).", "levels of the glass in our DFT code, once with HSE06 and twice with dielectric-dependent PBE0, 6 runs (99 atoms): 265 to 635 s each on 16 vCPUs (AMD EPYC, Intel Xeon).", "melt and quench of the insulator on the channel with PET-MAD, 10 runs (224 atoms): 965 to 1,758 s each on 16 vCPUs (AMD EPYC).", "r²SCAN relaxation of the stack in our DFT code, 10 runs (224 atoms): 332 to 953 s each on 16 vCPUs (AMD EPYC, Intel Xeon)."]}